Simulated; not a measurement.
{"formula": "P4S3", "space_group": "Pnma", "property": "relaxed structure and ground state", "method": {"name": "PBE0", "program": "dft", "in_general": "The crystal is relaxed with density functional theory in a plane-wave PAW code, using PBE0, a hybrid functional with a quarter of exact exchange, with spin. DFT starts from a learned potential's guess (PET-MAD or PET-OMat) where that lies near the starting structure, and from the starting structure too where the guess goes far. A few collinear magnetic orders are tried wherever a moment survives, and the relaxation keeps the starting symmetry unless such an order lowers it. All this is at 0 K, for perfectly ordered crystals, without zero-point energy, spin–orbit coupling, a Hubbard U or long-range dispersion forces. Here r²SCAN relaxes each crystal first and searches its magnetic orders. PBE0 then relaxes it again on a coarser k-mesh, and its energy is corrected to the usual mesh by the change that r²SCAN shows between the two. In HSE06, where we tested it, that leaves an error of about 2 meV per atom in an insulator, and up to 20 in a metal. Where both functionals give a crystal no moments and a gap of over 0.15 eV, and r²SCAN shows that the coarser mesh displaces its structure, that is corrected in the same way.", "caveats": ["PBE0 is meant for wide gaps. In our tests, those that it put under 5 eV were 0.5 eV too wide on average, though ZnO's and AgCl's were a little too narrow."]}, "caution": "Some of these results are doubtful; see the notes after them.", "values": {"volume_Å3_per_atom": 32.9, "density_g_per_cm3": 1.59, "formation_energy_eV_per_atom": -0.179, "band_gap_eV": 4.53, "least_direct_gap_eV": 4.53, "magnetic_order": "none"}, "structure": {"cell": {"a": 11.159, "b": 10.136, "c": 16.29}, "sites": [["P", "4c", 0.0363, 0.25, 0.0165], ["P", "4c", 0.0655, 0.25, 0.2162], ["P", "4c", 0.1802, 0.25, 0.6894], ["P", "4c", 0.4722, 0.25, 0.9527], ["P", "8d", 0.0194, 0.14, 0.7334], ["P", "8d", 0.2171, 0.1399, 0.1589], ["S", "4c", 0.1594, 0.25, 0.5618], ["S", "4c", 0.4341, 0.25, 0.3752], ["S", "8d", 0.0712, 0.5918, 0.3748], ["S", "8d", 0.152, 0.092, 0.0424]], "relaxed_in": "PBE0", "starting_structure": "a calculated one from the Materials Project", "before_relaxation": {"space_group": "Pnma", "cell": {"a": 10.702, "b": 9.864, "c": 14.258}, "sites": [["P", "4c", 0.0228, 0.25, 0.0097], ["P", "4c", 0.0797, 0.25, 0.2358], ["P", "4c", 0.208, 0.25, 0.6789], ["P", "4c", 0.4683, 0.25, 0.965], ["P", "8d", 0.048, 0.137, 0.7428], ["P", "8d", 0.2301, 0.1366, 0.16], ["S", "4c", 0.1651, 0.25, 0.5357], ["S", "4c", 0.4315, 0.25, 0.3595], ["S", "8d", 0.0634, 0.5868, 0.3724], ["S", "8d", 0.1475, 0.0875, 0.0318]]}}, "notes_on_the_results": {"notes": ["Relaxed P₄S₃: space group Pnma, 56 atoms in the primitive cell, 32.90 Å³ per atom, 1.59 g/cm³", "Neighbours: P1 and P4 have 3 S at 2.10 Å. P2, P3, P5 and P6 have 1 S at 2.09 Å and 2 P at 2.23 Å. S1, S2, S3 and S4 have 2 P at 2.09 to 2.10 Å (103° apart).", "The strongest bonds, judged by their lengths, form separate P₄S₃ groups, and the shortest contact between those is S–S at 4.07 Å.", "DFT ends in this structure both from the starting structure and from a learned potential's guess. Those two relaxations were in r²SCAN, from whose result PBE0 went on.", "Formation energy: −0.179 eV per atom, from black P (space group Cmce; measured enthalpies usually start from red P or else from white P, which lies higher) and orthorhombic S₈ (space group Fddd).", "Magnetism: no moments.", "r²SCAN had relaxed the crystal to 27.03 Å³ per atom.", "Band gap (PBE0): 4.53 eV, direct, at Γ. On this structure r²SCAN's gap is 3.10 eV, and direct. PBE0 is meant for wide gaps. In our tests, those that it put under 5 eV were 0.5 eV too wide on average, though ZnO's and AgCl's were a little too narrow."], "on_the_method": {"caveats": ["Its layers, chains or molecules are all but unbound in this functional, so its volume probably depends on where the relaxation stopped."]}}, "run_times": {"this_calculation": ["The learned potential PET-MAD, first guess at the structure, which DFT may not use (56 atoms): 13 s on 4 vCPUs (Intel Xeon).", "r²SCAN single point, 3 runs (56 atoms): from 15 s (8 k-points, spin-polarised) to 24 s (24 k-points) on 16 vCPUs, summing to 59 s.", "r²SCAN single point (56 atoms, 4 k-points): 16 s on 4 vCPUs (AMD EPYC).", "r²SCAN relaxation, 4 runs (56 atoms): from 13 s (4 k-points, 5 steps) to 29 s (8 k-points, 9 steps) on 16 vCPUs (AMD EPYC), summing to 87 s.", "PBE0 relaxation, 2 runs (56 atoms, 4 k-points): 67 s (2 steps) and 2.1 min (12 steps) on 32 vCPUs (AMD EPYC).", "r²SCAN single point with band energies, 2 runs (56 atoms, 8 k-points): 18 s (bands at 4 k-points) and 51 s (bands at 33 k-points) on 16 vCPUs (Intel Xeon).", "PBE0 single point (56 atoms, 4 k-points): 29 s on 32 vCPUs (AMD EPYC).", "Together these used 3.0 vCPU-hours."]}}